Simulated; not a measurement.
{"formula": "BaFe2OS2", "space_group": "Pmmn", "property": "vacancy", "of": {"defect": "S vacancy", "charge": 0}, "method": {"name": "r²SCAN supercell, relaxed in a fixed cell", "program": "dft", "known_error": "In 25 pure metals the vacancy's energy was 0.3 eV from the measured one on average and up to 1.1 eV off, and five vacancies other than O's in compounds with a gap were 0.2 to 1.1 eV too low; no alloy or metallic compound was checked, and of magnetic compounds only two oxides, whose O vacancies were 0.3 and 0.9 eV too high."}, "notes": ["It is in an antiferromagnetic supercell of 72 atoms that repeats every 10.3 Å.", "In the compound the chemical potential of S is at most its element's, and wherever it is lower, the vacancy costs less by as much.", "Only the neutral defect was calculated, though in a crystal with a gap a charged one may cost less.", "The remaining notes are on the crystal's structure and ground state.", "r²SCAN can choose the wrong magnetic order, or give one to a crystal that really has none.", "r²SCAN puts the magnetic metals Cr, Fe and Co too low in energy beside many of their compounds, so this crystal's energy above the hull may be too high."], "caution": "The crystal's structure or ground state is in some doubt; see the notes after the results.", "structure": {"origin_choice": 2, "cell": {"a": 3.956, "b": 9.447, "c": 6.528}, "sites": [["Ba", "2a", 0.25, 0.25, 0.011], ["Fe", "4e", 0.25, 0.5729, 0.3872], ["O", "2b", 0.25, 0.75, 0.2607], ["S", "4e", 0.25, 0.5405, 0.7374]], "relaxed_in": "r²SCAN", "starting_structure": "a calculated one from the Materials Project"}, "values": {"formation_energy_with_its_atom_put_in_its_element_eV": 3.85, "the_same_with_no_atom_moved_eV": 4.06, "element_as": "orthorhombic S₈ (space group Fddd)", "change_of_net_moment_muB": 0.0}, "ground_state": {"method": "r²SCAN", "program": "dft", "energy_above_hull_meV_per_atom": 16, "magnetic_order": "antiferromagnetic"}, "notes_on_the_results": {"notes": ["Relaxing moves the nearest atoms: 3 Fe by between 0.04 Å inwards and 0.27 Å outwards.", "The crystal's gap in r²SCAN is 0.56 eV, and the vacancy leaves 1.0 electrons in it, about 0.2 eV above the valence band.", "A learned potential (PET-OMat) gave DFT its first guess, and found no other low minimum by pushing the atoms around this vacancy.", "The remaining notes are on the crystal's structure and ground state.", "In its magnetic order, a distortion strains the crystal by up to 0.8% and shifts atoms by up to 0.04 Å, which is averaged out in the structure that is given.", "Without a U, the gap in r²SCAN of a compound with moments on an open d shell can be several times too narrow."]}, "run_times": {"this_property": ["The learned potential PET-OMat, relaxations of a supercell with a vacancy (71 atoms, 1 defect position): 83 s on 16 vCPUs (AMD EPYC).", "r²SCAN relaxation in a fixed cell, 2 runs (8 k-points, spin-polarised): 2.2 min (72 atoms, 5 steps) and 6.5 min (71 atoms, 11 steps) on 16 vCPUs (Intel Xeon).", "r²SCAN single point, 4 runs (spin-polarised): from 16 s (24 atoms, 24 k-points) to 7.7 min (71 atoms, 36 k-points) on 16 vCPUs (Intel Xeon), summing to 11 min.", "Together these used 5.6 vCPU-hours.", "Its runs, timed or not, include those on the perfect crystal, but not any shared ones behind its element's energy."]}}